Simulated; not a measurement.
{"formula": "W3Cr13", "space_group": "Amm2", "property": "relaxed structure and formation energy", "method": {"name": "r²SCAN", "program": "dft", "known_error": "On magnetic metals in our tests, it missed measured formation enthalpies by 0.08 eV per atom and volumes by 2% on average. Its competing phases and elements may have used any of our builds. Put on one zero, their energies agreed within 0.13 meV per atom in nine of ten, but about one magnetic run in fifty ended in another state."}, "notes": ["A learned potential took the relaxation's first steps, and DFT finished it. No distortion of lower symmetry was looked for, except any that an order of spins or orbitals brings, so the crystal may be unstable against one.", "The values with spin–orbit coupling rest on a further run, with no atom moved and the spins started along c. All the others leave it out.", "The hull is built from a list of measured and predicted phases of these elements, in the same method. Most of those were relaxed by a learned potential and then loosely by DFT, which in a few left the potential's cell as it was.", "In our tests the cohesive energies of 22 transition metals missed by 0.4 eV per atom on average, and a compound carries its elements' errors in proportion.", "The states at the Fermi level are averaged over about 0.1 eV.", "A label such as W1 counts that element's sites, in the structure's order.", "The formation energy is relative to bcc W and antiferromagnetic bcc Cr.", "Our list of phases has no other structure of this formula, so none was compared.", "r²SCAN puts the magnetic metals Cr, Fe and Co too low in energy beside many of their compounds, so one that has been made can seem unstable, most of all where that element is among its competing phases. In our tests, the formation energies of CoSb, Co₂P, Zr₂Co, HfCo₂, FeGe, FeSi and Cr₃Si lay about 0.1 to 0.2 eV per atom above measured ones, but those of Pt's alloys with Cr or Fe (CrPt₃, FePt, FePt₃ and Fe₃Pt) lay about as far below.", "The magnetic orders were compared without spin–orbit coupling, which is strong on W, and can change which is lowest.", "r²SCAN can give a metal moments that are too large, or that the real one lacks, and can choose the wrong order."], "values": {"formation_energy_eV_per_atom": 0.11, "energy_above_hull_meV_per_atom": 110, "cohesive_energy_eV_per_atom": 4.22, "band_gap_eV": 0.0, "states_at_fermi_level_per_eV_per_atom": 0.16, "unenhanced_sommerfeld_coefficient_mJ_per_K2_per_mol_of_atoms": 0.38, "density_g_per_cm3": 9.51, "volume_Å3_per_atom": 13.4, "magnetic_order": "ferrimagnetic", "kind_of_order_is_decided_in_this_method": true, "net_moment_μB_per_formula_unit": 0.08, "formation_energy_with_spin_orbit_eV_per_atom": 0.115, "band_gap_with_spin_orbit_eV": 0.0, "states_at_fermi_level_with_spin_orbit_per_eV_per_atom": 0.16, "dimensions_of_bonding": 3, "is_polar": true, "nearest_neighbours_Å": {"Cr–Cr": 2.56, "W–Cr": 2.6}, "neighbours": {"W1": "12 Cr (6 at 2.60 and 6 at 2.97 to 3.01 Å) and 2 W at 2.62 Å", "W2": "11 Cr (7 at 2.60 to 2.61 and 4 at 2.98 to 3.00 Å) and 3 W (1 at 2.62, 1 at 2.98 and 1 at 3.01 Å)", "Cr1, Cr3 and Cr6": "12 Cr (6 at 2.56 to 2.59 and 6 at 2.97 to 3.01 Å) and 2 W at 2.60 Å", "Cr2 and Cr5": "10 Cr (6 at 2.59 to 2.60 and 4 at 2.97 to 3.01 Å) and 4 W (2 at 2.61 and 2 at 2.97 to 3.01 Å)", "Cr4": "13 Cr (7 at 2.56 to 2.59 and 6 at 2.97 to 3.02 Å) and 1 W at 2.60 Å", "Cr7": "11 Cr (7 at 2.58 to 2.60 and 4 at 2.97 to 3.02 Å) and 3 W (1 at 2.60, 1 at 2.98 and 1 at 3.00 Å)"}, "lowest_mixture_of_other_formulas": [{"formula": "Cr", "share_of_atoms": 0.812}, {"formula": "W", "share_of_atoms": 0.188}], "energy_above_that_mixture_meV_per_atom": 110}, "structure": {"cell": {"a": 5.997, "b": 8.449, "c": 8.464}, "sites": [["W", "2a", 0, 0, 0], ["W", "4c", 0.2513, 0, 0.2538], ["Cr", "2a", 0, 0, 0.5034], ["Cr", "2b", 0.5, 0, 0.0002], ["Cr", "2b", 0.5, 0, 0.5048], ["Cr", "4c", 0.2518, 0, 0.7505], ["Cr", "4d", 0, 0.2483, 0.7518], ["Cr", "4e", 0.5, 0.2487, 0.7523], ["Cr", "8f", 0.2514, 0.2489, 0.5025]], "relaxed_in": "r²SCAN", "before_relaxation": {"source": "a calculated one from the Alexandria database", "space_group": "Amm2", "cell": {"a": 5.885, "b": 8.292, "c": 8.331}, "sites": [["W", "2a", 0, 0, 0], ["W", "4c", 0.2527, 0, 0.2621], ["Cr", "2a", 0, 0, 0.5139], ["Cr", "2b", 0.5, 0, 0.0025], ["Cr", "2b", 0.5, 0, 0.5146], ["Cr", "4c", 0.2538, 0, 0.7544], ["Cr", "4d", 0, 0.2452, 0.7563], ["Cr", "4e", 0.5, 0.2439, 0.758], ["Cr", "8f", 0.2532, 0.2476, 0.5088]]}}, "notes_on_the_results": {"notes": ["It has no gap, as the valence and conduction bands overlap, by at least 0.65 eV.", "With spin–orbit coupling it has no gap, as the valence and conduction bands, of both spins together, overlap by at least 0.44 eV. Without it there is none, as they overlap by at least 0.60 eV. The two overlaps come from different k-points, so a change in them needn't all be the coupling's."]}, "run_times": {"relaxation_and_ground_state": ["The learned potential PET-OMat, first guess at the structure, which DFT may not use (16 atoms): 12 s on 4 vCPUs (Intel Xeon).", "r²SCAN single point, 4 runs (16 atoms, spin-polarised): from 5.5 min (48 k-points) to 9.5 min (144 k-points, light settings) on 4 vCPUs, summing to 32 min.", "r²SCAN single point (16 atoms, 180 k-points, spin-polarised, light settings): 2.0 min on 16 vCPUs (AMD EPYC 9R45).", "r²SCAN relaxation, 3 runs (16 atoms, 200 k-points): from 38 s (5 steps) to 83 s (spin-polarised, 7 steps) on 4 vCPUs, summing to 3.3 min.", "r²SCAN single point, 82 runs: from 14 s (16 atoms, 180 k-points, light settings) to 14 min (32 atoms, 72 k-points, spin-polarised, light settings) on 4 vCPUs, summing to 2.8 h.", "r²SCAN single point, 2 runs (16 atoms, spin-polarised): 16 s (180 k-points, light settings) and 34 s (420 k-points) on 16 vCPUs (AMD EPYC).", "r²SCAN single point with band energies, 2 runs (16 atoms, 420 k-points, spin-polarised): 37 s (bands at 10 k-points) and 77 s (bands at 188 k-points) on 16 vCPUs (AMD EPYC).", "r²SCAN single point with band energies (16 atoms, 420 k-points, bands at 14 k-points, spin-polarised): 71 s on 4 vCPUs (AMD EPYC).", "r²SCAN single point with density of states (16 atoms, 108 k-points, 864-point k-mesh for the density of states, spin-polarised): 61 s on 4 vCPUs (AMD EPYC 9R45).", "r²SCAN+SOC single point with density of states (16 atoms, 108 k-points, 864-point k-mesh for the density of states): 2.0 min on 16 vCPUs (AMD EPYC).", "r²SCAN+SOC single point with band energies (16 atoms, 108 k-points, bands at 17 k-points): 37 s on 16 vCPUs (AMD EPYC).", "Together these used 15 vCPU-hours."]}}